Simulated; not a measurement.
{"title": "The residual resistivity of Cu (fcc) with Nb on sites of Cu, 5.8 for each 100 of all its sites", "composition, at.%": {"Cu": 94.2, "Nb": 5.8}, "the perfect crystal": "Cu (fcc), Fm-3m (225)", "series": ["The residual resistivity of Cu (fcc) with Nb on sites of Cu", "The residual resistivity of Cu (fcc) with defects, about 6 for each 100 of all the crystal's sites", "The residual resistivity of metals with Nb on sites of the host, about 6 for each 100 of all the crystal's sites"], "method": "The Kubo–Greenwood formula, summed by our own script on the levels and velocities of plane-wave PAW DFT in VASP 6.6.1, in r²SCAN, PBEsol and LDA, all on structures that PBEsol relaxed at 400 eV on 2×2×2 k-points. Each method has one self-consistent run on each cell, on 8 other inequivalent k-points, at 400 eV, with a Gaussian smearing of 0.1 eV and the PBE PAW datasets Cu and Nb_pv. The runs have no spin, and no moments were tried. A periodic cell conducts perfectly by itself, so each one's conductivity, as a mean over directions, was summed with an added scattering rate η of 0.1 to 0.5 eV (a Lorentzian's half width), and fitted to 1/(ρ + aη) + cη. The result is the cells' mean ρ, and the extrapolation is our own. The atoms are at rest, so it leaves out phonons, as well as grain boundaries, surfaces, spin–orbit coupling and localisation beyond the cell.", "structures found by": "Three supercells of different shapes each had 208 Cu sites. In each, 12 random Cu atoms were replaced by Nb. Each cell was shaken and relaxed on the learned potential PET-MAD, and PBEsol then relaxed its atoms and its cell. The disorder is frozen in, and wasn't annealed. We didn't calculate whether the crystal would hold so much, or would hold it in this form, so a real film may instead have other defects, clusters or a second phase.", "our tests": "We compared about 680 of our results with about 3 defects for each 100 sites, in PBEsol, with the dilute limit by another method and program, which they needn't match exactly. In hosts with ample carriers, about 530 defects with no spin gave a median of 0.99 times that limit, with four fifths between 0.78 and 1.22 times, and all between 0.3 and 2.5. Another 70 weak scatterers, whose limit is under 5 µΩ·cm, gave 0.8 to 2.3 times, and 34 that were run with spin 0.2 to 1.9. In semimetals and other hosts with few carriers, 46 gave 0.1 to 3.3 times. That leaves out the cases that we call unresolved and ten whose guests lay in another place, and no larger amount was compared. The functionals share these errors, so their spread is no bound on them.", "lab check": "This method narrowly passed its lab check on crystals. r²SCAN (or PBEsol, for three with moments) was off by a factor of 1.32 on average, where our limit for passing is 1.35, against the measured residual resistivities of 21 crystals with 2 to 26% of vacancies or solutes. It gave 0.6 to 1.3 times the measured value, but 3.5 times for one nitride whose perfect crystal is unstable. It put in the right order all ten pairs that differ only in amount, and whose measured values differ by over 20%. None had interstitials or exchanged atoms, and none was of NiAl, TiN, Ru, Mo, Rh or Ir.", "results": {"r²SCAN": {"the residual resistivity, in µΩ·cm": 89.1, "the same from each cell alone, µΩ·cm": [102, 83.9, 81.4], "the same from η of 0.2 to 0.6 eV, µΩ·cm": 89.5, "the same for the perfect crystal, which should give zero, µΩ·cm": 0.0, "states at the Fermi level, per eV and atom": 0.39, "the perfect crystal's states there": 0.29}, "PBEsol": {"the residual resistivity, in µΩ·cm": 88.7, "the same from each cell alone, µΩ·cm": [102, 83.5, 80.7], "the same from η of 0.2 to 0.6 eV, µΩ·cm": 89.2, "the same for the perfect crystal, which should give zero, µΩ·cm": 0.0, "states at the Fermi level, per eV and atom": 0.41, "the perfect crystal's states there": 0.31}, "LDA": {"the residual resistivity, in µΩ·cm": 88.4, "the same from each cell alone, µΩ·cm": [102, 82.7, 80.6], "the same from η of 0.2 to 0.6 eV, µΩ·cm": 88.9, "the same for the perfect crystal, which should give zero, µΩ·cm": 0.0, "states at the Fermi level, per eV and atom": 0.41, "the perfect crystal's states there": 0.31}}, "the methods' range, as % of their mean": 1, "the resistivity over the number of defects for each 100 of all the sites, µΩ·cm": {"r²SCAN": 15, "PBEsol": 15, "LDA": 15}, "each element's rough share of the states at the Fermi level within the atoms' spheres, in r²SCAN, %": {"Cu": 75, "Nb": 25}, "the relaxed cells, in PBEsol": {"density, g/cm³": 9.21, "the perfect crystal's density, g/cm³": 9.37, "swelling over the perfect crystal with as many sites, % by volume (unsure by 0.5 points or more)": 4.4, "the largest principal strain of any cell against the perfect crystal, at equal volumes, % (unsure by up to 2 points)": 0.5, "rms move of the atoms from their sites, Å": 0.08, "shortest and typical distance from an atom of the first element to the nearest of the second, Å": {"Nb–Nb": [2.54, 3.24], "Nb–Cu": [2.54, 2.58], "Cu–Cu": [2.44, 2.49]}}, "the first cell": {"vectors, Å": [[3.614, -9.018, 9.006], [3.647, -7.204, -10.81], [12.677, 5.397, -0.024]], "atoms, Å": [["Cu", 16.32, -3.61, -9.01], ["Cu", 16.33, -5.41, -7.26], ["Cu", 16.34, -7.18, -5.48], ["Cu", 14.56, -10.83, -3.65], ["Cu", 16.36, -8.96, -3.7], ["Cu", 18.14, -7.2, -3.69], ["Cu", 14.54, -12.69, -1.86], ["Cu", 18.19, -8.97, -1.85], ["Cu", 10.95, -5.43, -9.04], ["Cu", 12.7, -3.66, -9.01], ["Cu", 14.55, -1.84, -8.97], ["Cu", 9.03, -8.96, -7.29], ["Cu", 10.94, -7.24, -7.25], ["Cu", 12.73, -5.47, -7.22], ["Cu", 14.48, -3.66, -7.25], ["Cu", 9.05, -10.81, -5.36], ["Cu", 10.85, -8.95, -5.32], ["Cu", 12.7, -7.24, -5.39], ["Cu", 14.51, -5.43, -5.44], ["Cu", 16.29, -3.65, -5.49], ["Cu", 9.03, -12.68, -3.61], ["Cu", 10.82, -10.84, -3.54], ["Cu", 12.69, -8.97, -3.57], ["Cu", 14.5, -7.21, -3.62], ["Cu", 16.3, -5.47, -3.65], ["Cu", 8.99, -14.47, -1.83], ["Cu", 10.84, -12.72, -1.87], ["Cu", 12.75, -10.83, -1.9], ["Cu", 14.52, -8.99, -1.88], ["Cu", 16.38, -7.22, -1.87], ["Cu", 14.49, -10.8, -0.07], ["Cu", 16.4, -9.02, 0.03], ["Cu", 18.14, -7.21, 0.02], ["Cu", 5.38, -7.21, -9.04], ["Cu", 7.22, -5.44, -9.12], ["Cu", 9.15, -3.67, -9.15], ["Cu", 5.45, -8.99, -7.2], ["Cu", 7.2, -7.13, -7.29], ["Cu", 9.15, -5.38, -7.3], ["Cu", 10.95, -3.66, -7.22], ["Cu", 12.68, -1.83, -7.26], ["Cu", 14.53, -0.01, -7.17], ["Cu", 5.47, -10.87, -5.51], ["Cu", 7.26, -9.05, -5.49], ["Cu", 10.97, -5.4, -5.43], ["Cu", 12.73, -3.63, -5.43], ["Cu", 14.49, -1.84, -5.47], ["Cu", 7.26, -10.89, -3.65], ["Cu", 9.0, -9.01, -3.57], ["Cu", 10.89, -7.13, -3.59], ["Cu", 12.73, -5.4, -3.62], ["Cu", 14.54, -3.62, -3.66], ["Cu", 7.23, -12.63, -1.84], ["Cu", 8.95, -10.84, -1.87], ["Cu", 10.85, -8.94, -1.89], ["Cu", 12.69, -7.15, -1.83], ["Cu", 14.53, -5.37, -1.86], ["Cu", 16.31, -3.64, -1.8], ["Cu", 7.18, -14.45, 0.0], ["Cu", 8.93, -12.71, -0.08], ["Cu", 12.69, -8.97, -0.09], ["Cu", 16.39, -5.36, -0.01], ["Cu", 14.55, -9.0, 1.82], ["Cu", 16.39, -7.18, 1.84], ["Cu", 3.61, -7.25, -7.18], ["Cu", 5.32, -5.46, -7.25], ["Cu", 5.46, -7.19, -5.44], ["Cu", 7.14, -5.41, -5.34], ["Cu", 9.13, -3.72, -5.33], ["Cu", 10.98, -1.85, -5.37], ["Cu", 12.68, 0.0, -5.46], ["Cu", 7.23, -7.15, -3.51], ["Cu", 9.05, -5.37, -3.51], ["Cu", 10.91, -3.66, -3.58], ["Cu", 12.69, -1.9, -3.6], ["Cu", 5.48, -10.86, -1.76], ["Cu", 7.27, -9.02, -1.75], ["Cu", 9.06, -7.18, -1.8], ["Cu", 10.9, -5.42, -1.78], ["Cu", 12.69, -3.65, -1.81], ["Cu", 14.5, -1.92, -1.81], ["Cu", 7.29, -10.82, 0.02], ["Cu", 9.01, -8.93, 0.0], ["Cu", 10.88, -7.23, -0.02], ["Cu", 12.66, -5.39, 0.01], ["Cu", 14.49, -3.66, 0.01], ["Cu", 7.27, -12.6, 1.81], ["Cu", 8.98, -10.74, 1.87], ["Cu", 10.81, -8.96, 1.86], ["Cu", 12.66, -7.25, 1.82], ["Cu", 14.5, -5.37, 1.84], ["Cu", 16.32, -3.63, 1.79], ["Cu", 12.71, -8.96, 3.66], ["Cu", 14.51, -7.19, 3.56], ["Cu", 16.32, -5.39, 3.58], ["Cu", 3.65, -5.4, -5.41], ["Cu", 5.33, -3.58, -5.32], ["Cu", 7.19, -1.75, -5.3], ["Cu", 3.63, -7.23, -3.63], ["Cu", 5.4, -5.41, -3.58], ["Cu", 7.23, -3.63, -3.64], ["Cu", 9.13, -1.82, -3.68], ["Cu", 10.93, -0.02, -3.65], ["Cu", 12.65, 1.86, -3.66], ["Cu", 5.43, -7.19, -1.76], ["Cu", 7.22, -5.35, -1.76], ["Cu", 9.11, -3.63, -1.77], ["Cu", 10.87, -1.84, -1.83], ["Cu", 12.59, -0.02, -1.81], ["Cu", 5.5, -9.01, -0.01], ["Cu", 7.22, -7.17, -0.03], ["Cu", 9.06, -5.43, 0.0], ["Cu", 10.86, -3.63, -0.01], ["Cu", 12.64, -1.88, 0.0], ["Cu", 5.48, -10.77, 1.79], ["Cu", 7.23, -8.96, 1.8], ["Cu", 9.04, -7.21, 1.77], ["Cu", 10.88, -5.44, 1.77], ["Cu", 12.67, -3.64, 1.8], ["Cu", 14.48, -1.89, 1.8], ["Cu", 7.21, -10.76, 3.61], ["Cu", 9.01, -8.95, 3.64], ["Cu", 10.87, -7.21, 3.6], ["Cu", 12.68, -5.44, 3.59], ["Cu", 14.47, -3.63, 3.61], ["Cu", 12.75, -7.23, 5.39], ["Cu", 14.48, -5.4, 5.36], ["Cu", 16.3, -3.63, 5.34], ["Cu", 5.48, -12.55, 3.59], ["Cu", 3.63, -3.54, -3.55], ["Cu", 5.38, -1.74, -3.61], ["Cu", 7.27, 0.08, -3.62], ["Cu", 3.68, -5.43, -1.79], ["Cu", 5.4, -3.6, -1.78], ["Cu", 9.15, 0.03, -1.83], ["Cu", 10.92, 1.81, -1.84], ["Cu", 12.67, 3.62, -1.84], ["Cu", 3.66, -7.28, 0.03], ["Cu", 5.4, -5.39, 0.03], ["Cu", 7.26, -3.63, 0.07], ["Cu", 9.13, -1.8, 0.03], ["Cu", 10.9, -0.01, -0.01], ["Cu", 12.66, 1.81, 0.01], ["Cu", 5.43, -7.22, 1.79], ["Cu", 7.23, -5.47, 1.77], ["Cu", 9.12, -3.62, 1.78], ["Cu", 10.91, -1.82, 1.8], ["Cu", 12.64, -0.01, 1.81], ["Cu", 5.44, -8.99, 3.58], ["Cu", 7.22, -7.2, 3.61], ["Cu", 9.1, -5.52, 3.55], ["Cu", 10.9, -3.64, 3.55], ["Cu", 12.68, -1.82, 3.59], ["Cu", 14.49, -0.04, 3.51], ["Cu", 5.42, -10.79, 5.39], ["Cu", 7.21, -8.99, 5.4], ["Cu", 9.03, -7.19, 5.42], ["Cu", 10.93, -5.49, 5.39], ["Cu", 12.66, -3.61, 5.37], ["Cu", 14.49, -1.79, 5.35], ["Cu", 10.9, -7.24, 7.18], ["Cu", 12.73, -5.46, 7.14], ["Cu", 14.53, -3.61, 7.09], ["Cu", 1.78, -3.5, -1.78], ["Cu", 3.62, -1.76, -1.8], ["Cu", 5.4, 0.04, -1.81], ["Cu", 3.62, -3.53, 0.0], ["Cu", 5.41, -1.75, 0.03], ["Cu", 7.29, 0.07, -0.01], ["Cu", 9.12, 1.8, -0.04], ["Cu", 10.91, 3.55, -0.02], ["Cu", 3.65, -5.42, 1.83], ["Cu", 5.38, -3.59, 1.74], ["Cu", 7.27, -1.74, 1.71], ["Cu", 9.12, 0.01, 1.76], ["Cu", 10.87, 1.79, 1.79], ["Cu", 3.6, -7.25, 3.59], ["Cu", 5.4, -5.47, 3.61], ["Cu", 9.14, -1.75, 3.54], ["Cu", 10.88, 0.0, 3.59], ["Cu", 5.38, -7.26, 5.4], ["Cu", 7.17, -5.51, 5.47], ["Cu", 10.9, -1.75, 5.39], ["Cu", 5.39, -9.03, 7.2], ["Cu", 7.18, -7.28, 7.21], ["Cu", 9.04, -5.51, 7.27], ["Cu", 1.77, -1.78, 0.03], ["Cu", 3.58, -0.03, -0.01], ["Cu", 5.43, 1.71, -0.02], ["Cu", 1.82, -3.56, 1.84], ["Cu", 3.58, -1.77, 1.81], ["Cu", 5.43, 0.02, 1.8], ["Cu", 3.66, -3.62, 3.57], ["Cu", 3.63, -5.43, 5.35], ["Cu", 3.6, -7.22, 7.17], ["Cu", 16.22, -3.63, 8.96], ["Nb", 16.4, -10.81, -1.85], ["Nb", 9.02, -7.14, -5.41], ["Nb", 10.79, -10.82, -0.09], ["Nb", 14.56, -7.18, -0.01], ["Nb", 12.7, -10.83, 1.84], ["Nb", 7.17, -3.67, -7.19], ["Nb", 5.48, -9.06, -3.62], ["Nb", 14.47, 0.02, -3.6], ["Nb", 14.5, -0.04, -0.03], ["Nb", 7.28, -1.79, -1.81], ["Nb", 7.23, -3.58, 3.6], ["Nb", 9.05, -3.66, 5.4]]}, "run_times": ["relaxations with the learned potential PET-MAD, and not DFT, 4 runs (208 atoms): 23 to 42 s each on 4 vCPUs (AMD EPYC, Intel Xeon).", "PBEsol relaxation, in VASP, 4 runs (208 atoms): 903 to 6,120 s each on 32 vCPUs (AMD EPYC, Intel Xeon).", "r²SCAN single point with optical matrix elements, in VASP, 6 runs (208 atoms): 2,275 to 6,018 s each on 32 vCPUs (AMD EPYC, Intel Xeon).", "PBEsol single point with optical matrix elements, in VASP, 6 runs (208 atoms): 2,152 to 5,653 s each on 32 vCPUs (AMD EPYC, Intel Xeon).", "LDA single point with optical matrix elements, in VASP, 6 runs (208 atoms): 2,284 to 4,996 s each on 32 vCPUs (AMD EPYC, Intel Xeon)."]}